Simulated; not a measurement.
{"formula": "TlSrMnBr5", "space_group": "C2/c", "property": "altermagnetism and spin splitting", "method": {"name": "r²SCAN+U+rVV10 (U = 1.7 eV on Mn)", "program": "dft", "known_error": "Its classing of a given order agreed with a second analysis for all 137 antiferromagnets in our tests, so it is as sure as the calculated order and structure."}, "notes": ["These values belong to the calculated collinear order, which may well not be the real one, and another order would have others.", "The values leave out spin–orbit coupling.", "The remaining notes are on the crystal's structure and ground state.", "In our tests on five chlorides and bromides, the gap in r²SCAN with a U was up to 1.5 eV too narrow.", "With spin–orbit coupling a gap in r²SCAN+U+rVV10 is usually too narrow, so it needn't be nearer the real one than the gap without.", "r²SCAN+U+rVV10 can choose the wrong magnetic order, or give one to a crystal that really has none."], "caution": "The crystal's structure or ground state is in some doubt; see the notes after the results.", "structure": {"cell": {"a": 9.415, "b": 12.825, "c": 10.271, "beta": 112.03}, "sites": [["Tl", "4e", 0, 0.3559, 0.25], ["Sr", "4a", 0, 0, 0], ["Mn", "4e", 0, 0.6798, 0.25], ["Br", "4e", 0, 0.109, 0.25], ["Br", "8f", 0.1364, 0.2089, 0.6326], ["Br", "8f", 0.1702, 0.4311, 0.952]], "relaxed_in": "r²SCAN+U+rVV10 (U = 1.7 eV on Mn)", "starting_structure": "a calculated one from the Alexandria database"}, "values": {"is_altermagnet": false, "largest_spin_moment_within_a_sphere_μB": 4.43}, "ground_state": {"method": "r²SCAN+U+rVV10", "program": "dft", "energy_above_hull_meV_per_atom": 90, "magnetic_order": "antiferromagnetic", "kind_of_order_is_decided_in_this_method": false}, "notes_on_the_results": {"notes": ["In the calculated order, spins are opposed in all of the Mn–Mn pairs at 5.80 Å and in all at 6.90 Å. The real crystal's pattern can be another.", "It isn't an altermagnet, since an inversion takes one spin's atoms to the other's, which makes the two spins' bands the same at every k-point. None of the orders that were searched is one.", "The remaining notes are on the crystal's structure and ground state.", "The magnetic order is undecided, since the lowest states are too close to rank with confidence.", "The gap depends on the order: in r²SCAN+U+rVV10 and on the same k-points, another state, with a net moment of 5.0 μB per formula unit, has a gap that is 0.07 eV narrower."]}}